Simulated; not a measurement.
{"step": "Ir(CH2CHCH2)(CO)3* → Ir(CO)3* + CH2CHCH2*", "covered_by": "CH2CHCH2*, 4 in the cell, or 2.2 a nm²", "face": "Ir(211)", "about": "Part of a network of reactions for the thermal atomic layer deposition of Ir on itself. The slab was cut from the crystal at rev-vdW-DF2's lattice (a = 3.859 Å), and is 8.5 Å thick, with its lowest 50% of atoms held. It has (111) terraces three atoms wide, between (100) steps. In rev-vdW-DF2's tests of this slab with Cl, CO and an adatom, a finer k-mesh than the energies' moved an energy of adsorption by up to 0.008 eV (0.4%), a wider cell (where the site was the same) by 0.009 eV (0.5%), and more held layers by 0.02 eV (1.2%), where the percentages are of those energies' mean size.", "method": "Plane-wave PAW DFT in our DFT code. rev-vdW-DF2 made the structures and vibrations, from starts that learned potentials proposed, and r²SCAN+rVV10, optB88-vdW and RPBE are single points on those structures. optB88-vdW is close kin to rev-vdW-DF2, so their agreement shows little. RPBE has no dispersion, so it binds large fragments too weakly, to the slab and to each other. A star marks what is adsorbed. Energies are electronic, with no zero-point energy unless they say so. PET-MAD ran with D3 dispersion. The slab is Ir120, with its lowest 60 atoms held, in a cell of 1.82 nm² by 25 Å, with a dipole correction. Its k-mesh is 2×2 shifted for structures and 2×2 shifted for energies, which are extrapolated from a Gaussian smearing of 0.2 eV. Each energy had a search for lower electronic states. rev-vdW-DF2's also tested for a magnet, and the other methods have spin only where it found one. In a bond or a structure the slab's atoms are marked (s) and the layer's (l), and z is from the slab's highest atom under the layer alone. Atoms count as bonded within 1.22 times the sum of their covalent radii plus 0.1 Å, and hollows of different stacking aren't told apart. Wavenumbers are with the slab held still, so by the reduced mass the stretch of a bond to one of its atoms is too low, by up to about half where that atom is much the lighter. The layer is held still too, so the stretch of a heavy atom's bond to one of its light atoms can be several times too low. The layer's copies are spectators, and whatever the equation names is added to them. Every structure has that same count, which stay whole on the slab but are arranged anew, and its energy is taken against the layer alone, as its own search arranged it, which needn't be the lowest way. What is added can squeeze the spectators into the rest of a small cell, which can cost more than on a wide face at this coverage. Only a metal atom that is added, bare or in a complex, may bond to spectators, and not if one of its ligands is their like. Any other bond to one counts as another species, and so as another step. Whether such a layer would form, or last at a process's temperature, isn't tested here. Each reactant and product is at its lowest found, in a cell of its own with the whole layer. But Ir(CH2CHCH2)(CO)3* was sought by landing the free molecule, so a lower form may lie behind a barrier. A path may pass through such a form, and the values still count from the given one.", "the_layer_alone_in_rev-vdW-DF2": {"copies_by_their_bonds": {"C to 1 Ir (×3)": 4}}, "search": "The learned potential PET-MAD began 32 scans, tried tops in 144 further arrangements of the spectators, and refined the lowest. DFT tried 1 of its lowest paths, and a lower one may exist. Moves between sites, of the spectators too, are taken to be faster than the step.", "known_errors": ["Against 15 barriers of small molecules on Ru, Rh, Ir and NiAl, derived from measurements (three are those of functionals that match molecular beams, one of them RPBE), the mean absolute error was 0.41 eV (46% of the mean size) in rev-vdW-DF2, 0.50 (55%) in r²SCAN+rVV10, 0.35 (39%) in optB88-vdW and 0.16 (18%) in RPBE. On average rev-vdW-DF2 put the 7 from the gas 0.56 eV (77%) too low, the 5 splittings on the surface 0.29 eV (31%) too low and the 3 recombinations 0.28 eV (22%) too high. In rev-vdW-DF2, 29 differences between them of over 0.2 eV (0.87 on average) were 58% off, and 86% had the right sign. So rev-vdW-DF2 missed our pass mark (0.2 eV and 25%, with differences under 50% off and 85% right in sign). RPBE met it. Trends between faces are barely tested. No measured case had a halogen, a precursor or a large ligand, or was on Mo or a silicide.", "In all 26 whole reactions that were checked against tabulated enthalpies (of metal halides, carbonyls and RuO₄), all four methods put the way from the gaseous precursor to the film too far uphill, by a mean 1.6 to 1.9 eV a molecule (47% to 57% of the mean size). Their spread doesn't show this error, and how it's shared among the steps is unknown.", "That check is of clean faces. Among spectators only two values were checked, water's binding among O on Ru and CO's barrier to burning among O on Rh (with 0.44 of a layer, against the measured 0.5), and the mean absolute error was 0.18 eV (20% of the mean size) in rev-vdW-DF2, 0.33 (37%) in r²SCAN+rVV10, 0.18 (21%) in optB88-vdW and 0.27 (30%) in RPBE. These are too few for a pass.", "A lower arrangement may exist. A fragment that is no step's reactant has seldom had such a start.", "Of 161 random states and tops on covered faces, a search twice as long from another seed found one lower by over 0.1 eV for 29 (18%), by 1.12 eV at most, and only a higher one for 25. It found one for 1 of the 2 that had none.", "In 14 random cases with no spin in the narrower cells, VASP's r²SCAN+rVV10 gave the saddles' heights over their two ends within 0.008 eV of this program's on average (1.0% of their mean size), and 0.04 eV at worst."], "outcome": "On the lowest proposed path DFT couldn't converge this step's saddle, so the barrier is only an estimate, which may be too high or too low. The top is no stationary point: DFT relaxed it with its reacting coordinates held where PET-MAD's path was highest, and with springs on any other bond within the adsorbate that was about to part. ", "top_above_the_reactants_eV": {"clean": {"rev-vdW-DF2": 0.48, "r²SCAN+rVV10": 0.48, "optB88-vdW": 0.48, "RPBE": 0.44}}, "top_above_the_free_molecule_eV": {"clean": {"rev-vdW-DF2": -4.08, "r²SCAN+rVV10": -4.8, "optB88-vdW": -3.93, "RPBE": -1.77}}, "entrance": "PET-MAD pressed the molecule through the layer onto the slab and lifted it off in several ways, and DFT relaxed only the highest point of the lowest one or two, with the height of its centre held and springs that keep its bonds from stretching far, which can raise it. A point whose layer then moved by over 0.8 Å is passed over, so the easiest way in may be lower. It lay 4.9 Å from the slab, and at -0.26 eV against the free molecule in rev-vdW-DF2. So no clear barrier over the gas was seen, but the potential may hide one further in. The layer moved by up to 0.5 Å in that relaxation, so a point further in may lie higher.", "in_rev-vdW-DF2": {"apart": {"Ir(CH2CHCH2)(CO)3*": "Ir to 3 Ir; C to 1 Ir (×4)"}, "at_the_top": {"bonds_to_the_slab_Å": {"Ir1–Ir(s)": [2.59, 2.66, 2.8], "C2–Ir(s)": [2.1], "C5–Ir(s)": [2.18], "C7–Ir(s)": [2.3], "C10–Ir(s)": [2.13], "C14–Ir(s)": [1.93]}, "own_bonds_Å": {"C2–C5": 1.47, "Ir1–C7": 2.43, "C5–C7": 1.45, "Ir1–C10": 1.98, "C10–O11": 1.19, "Ir1–C12": 1.85, "C12–O13": 1.16, "Ir1–C14": 2.26, "C14–O15": 1.18}, "bader_charge_e": -0.65, "bader_charges_e": {"Ir1": 0.41, "C2": -0.12, "C5": -0.07, "C7": -0.18, "C10": 0.79, "O11": -1.12, "C12": 0.9, "O13": -1.12, "C14": 0.77, "O15": -1.11}, "work_function_eV": {"the_layer_alone": 4.33, "with_it": 4.64}, "to_the_nearest_spectators_Å": ["H4–H(l) 1.90", "O15–H(l) 2.39", "O11–H(l) 2.49"], "structure_Å": "Ir1 0.00 0.00 1.78; C2 1.54 4.51 1.74; H3 2.45 5.13 1.68; H4 0.86 4.87 2.52; C5 1.80 3.07 1.84; H6 2.84 2.74 1.95; C7 0.76 2.22 2.39; H8 -0.18 2.72 2.64; H9 1.11 1.51 3.17; C10 -1.82 0.56 1.25; O11 -2.87 0.86 1.72; C12 -0.56 -1.21 3.06; O13 -0.91 -1.93 3.90; C14 2.17 -0.60 1.91; O15 2.88 -0.64 2.85; Ir(s) -1.00 0.21 -0.68; Ir(s) 1.75 -0.78 0.03; Ir(s) 1.04 1.99 0.11; Ir(s) 0.46 4.62 -0.06; H(l) -0.46 6.24 2.53; H(l) 4.61 -1.40 1.39; H(l) -3.45 -1.54 2.10"}}, "doubts": ["Some of these results are doubtful; see the notes after them."], "notes_on_the_results": {"doubts": ["On PET-MAD 13 of 56 starts of Ir(CH2CHCH2)(CO)3* broke up, so it may split where it reaches the slab, as most of those starts put it in a ready hole in the layer. Its state is only the lowest that stayed whole.", "In rev-vdW-DF2 2 of 6 starts of Ir(CH2CHCH2)(CO)3* on the clean face didn't stay as they were. The lowest of those became Ir(CH2CHCH2)(CO)* + 2 CO*, 1.50 eV below the given state, which may be short-lived.", "On PET-MAD 45 of 112 starts of Ir(CH2CHCH2)(CO)3* on the clean face broke up, so it may split as it lands. Its state is only the lowest that stayed whole."]}, "run_times": ["a search for a fragment's layers with the learned potential PET-MAD (216 atoms): 9,432 s on 16 vCPUs (Intel Xeon).", "anneals by molecular dynamics, and relaxations with a learned potential, and not DFT (152 atoms): 56 s on one shared H100.", "relaxations with a learned potential, and not DFT (152 atoms): 1 s on one shared H100.", "rev-vdW-DF2 relaxation of a slab in our DFT code, 4 runs (152 atoms): 347 to 2,165 s each on 16 vCPUs (AMD EPYC, Intel Xeon).", "rev-vdW-DF2 single point on a slab in our DFT code, with a search for lower electronic states, 4 runs (152 to 167 atoms): 69 to 889 s each on 16 vCPUs (AMD EPYC, Intel Xeon).", "a search for a fragment's poses with the learned potential PET-MAD (135 atoms): 3,996 s on 16 vCPUs (Intel Xeon).", "a search for a step's saddles with the learned potential PET-MAD, 2 runs (135 to 167 atoms): 4,199 to 5,779 s each on 16 vCPUs (AMD EPYC, Intel Xeon).", "a search for a fragment's poses among spectators with the learned potential PET-MAD (167 atoms): 2,442 s on 16 vCPUs (AMD EPYC).", "rev-vdW-DF2 search for a saddle and its ends in our DFT code, with the learned potential PET-MAD choosing the steps (167 atoms): 10,104 s on 16 vCPUs (Intel Xeon).", "r²SCAN+rVV10 single point on a slab in our DFT code, with a search for lower electronic states, 2 runs (152 to 167 atoms): 366 to 386 s each on 16 vCPUs (AMD EPYC, Intel Xeon).", "optB88-vdW single point on a slab in our DFT code, with a search for lower electronic states, 2 runs (152 to 167 atoms): 94 to 209 s each on 16 vCPUs (AMD EPYC, Intel Xeon).", "RPBE single point on a slab in our DFT code, with a search for lower electronic states, 2 runs (152 to 167 atoms): 87 s each on 16 vCPUs (AMD EPYC, Intel Xeon).", "rev-vdW-DF2 force constants of an adsorbate by finite differences in our DFT code, 3 runs (167 atoms): 1,204 to 5,159 s each on 16 vCPUs (AMD EPYC, Intel Xeon)."]}